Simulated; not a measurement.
{"formula": "HgCdS2", "space_group": "Pmn2_1", "property": "quasiparticle band gap", "method": {"name": "G₀W₀ from r²SCAN, without phonons or spin–orbit coupling, but for the values that name the coupling", "program": "dft", "known_error": "In our tests on 16 semiconductors with heavy atoms, none an oxide, G₀W₀ from r²SCAN missed the measured band gap by 0.2 eV on average without spin–orbit coupling, and by 0.13 with it."}, "notes": ["For the gap with spin–orbit coupling, each band edge is moved as the coupling moves it in r²SCAN.", "The DFT code gives the quasiparticle levels, and our own scripts extrapolate them in plane waves and k-points and interpolate them onto a denser mesh of k-points."], "structure": {"cell": {"a": 4.162, "b": 7.18, "c": 6.78}, "sites": [["Hg", "2a", 0, 0.0849, 0], ["Cd", "2a", 0, 0.4174, 0.4981], ["S", "2a", 0, 0.0846, 0.6222], ["S", "2a", 0, 0.4207, 0.1242]], "relaxed_in": "r²SCAN+rVV10", "starting_structure": "a calculated one from the Alexandria database"}, "values": {"band_gap_eV": 1.27, "gap_type": "direct", "valence_top_at": "Γ", "conduction_bottom_at": "Γ", "least_direct_gap_eV": 1.27, "numerical_error_eV": 0.06, "quasiparticle_weight_at_valence_top": 0.75, "quasiparticle_weight_at_conduction_bottom": 0.79, "gap_between_the_same_states_in_r²SCAN_eV": 0.66, "gap_between_the_same_states_with_bare_exchange_eV": 6.2, "band_gap_with_spin_orbit_eV": 1.26, "least_direct_gap_with_spin_orbit_eV": 1.26}, "ground_state": {"method": "r²SCAN+rVV10", "program": "dft", "energy_above_hull_meV_per_atom": 25, "band_gap_eV": 0.62, "band_gap_with_spin_orbit_eV": 0.6, "magnetic_order": "none"}, "notes_on_the_results": {"notes": ["G₀W₀ starts from r²SCAN without rVV10, whose gap on this structure is 0.66 eV.", "On 192 k-points, with the screening and the empty bands cut off at 100 eV, G₀W₀'s gap is an unconverged 1.07 eV. Extrapolating the mesh, from 96 and 192 points, changes that by +0.03 eV. Extrapolating the basis, by runs with harder PAW files and cutoffs of up to 260 eV on a coarser mesh, and by a remainder that is fitted to higher cutoffs in small cells, changes it by +0.16 eV. The numerical error is about ±0.06 eV, mostly from the basis.", "Spin–orbit coupling changes r²SCAN's gap by under 0.02 eV."]}, "run_times": {"this_property": ["G₀W₀@r²SCAN quasiparticle energies with their ground state, 2 runs (8 atoms, 512 bands, 100 eV screening cutoff): 28 s (40 k-points) and 72 s (96 k-points) on 16 vCPUs (AMD EPYC).", "G₀W₀@r²SCAN quasiparticle energies with their ground state, 4 runs (8 atoms, 2 k-points): from 10 s (512 bands, 100 eV screening cutoff) to 45 s (1,981 bands, 260 eV screening cutoff) on 4 vCPUs (AMD EPYC), summing to 83 s.", "G₀W₀@r²SCAN quasiparticle energies with their ground state (8 atoms, 192 k-points, 512 bands, 100 eV screening cutoff): 2.0 min on 60 vCPUs (Intel Xeon).", "r²SCAN+rVV10 single point with band energies, 2 runs (8 atoms, 128 k-points): 17 s (bands at 35 k-points) and 18 s (bands at 43 k-points) on 4 vCPUs (AMD EPYC).", "r²SCAN single point, 2 runs (8 atoms): 9 s (54 k-points) and 19 s (180 k-points) on 4 vCPUs (AMD EPYC).", "r²SCAN single point with band energies (8 atoms, 128 k-points, bands at 142 k-points): 17 s on 16 vCPUs (AMD EPYC).", "r²SCAN single point with band energies (8 atoms, 128 k-points, bands at 4 k-points): 17 s on 4 vCPUs (AMD EPYC).", "r²SCAN+SOC single point with band energies (8 atoms, 72 k-points, with a search for the band edges over many further k-points): 13 s on 16 vCPUs (AMD EPYC).", "Together these used 2.8 vCPU-hours."]}}